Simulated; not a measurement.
{"formula": "CaLa8Co2", "space_group": "C2/m", "property": "Bader charges", "method": {"name": "r²SCAN, with Bader's analysis of the density", "program": "our DFT code", "known_error": "In our tests on over 100 crystals, our DFT code's and VASP's mean charges of an element differed by 0.01 e in the median, and by about 0.3 e at most, in perchlorates, where our DFT code's match a calculation with all the electrons."}, "notes": ["Sites are numbered by element in the order of the structure's list, and are given only where an element's atoms differ by 0.05 e or more.", "A Bader charge is not an oxidation state: in a salt it's usually smaller, and in an alloy it also counts how the atoms share the space.", "Our own script averages the atoms' charges, and gives any maximum of the density on a bond between two like atoms of a non-metal or metalloid to those atoms.", "Electrons between the atoms, as in an electride, count as an atom's unless the density has a maximum there.", "The remaining notes are on the crystal's structure and ground state.", "r²SCAN puts the magnetic metals Cr, Fe and Co too low in energy beside many of their compounds, so one that has been made can seem unstable, most of all where that element is among its competing phases."], "values": {"mean_charges_e": {"Ca": 0.94, "La": 0.31, "Co": -1.73}, "charges_of_unlike_sites_e": {"La1": 0.45, "La2": 0.02, "La3": 0.39}, "mean_basin_volumes_Å3": {"Ca": 21.5, "La": 35.7, "Co": 25.8}}, "structure": {"cell": {"a": 14.757, "b": 7.241, "c": 6.719, "beta": 93.07}, "sites": [["Ca", "2a", 0, 0, 0], ["La", "4i", 0.2272, 0, 0.8909], ["La", "4i", 0.4222, 0, 0.1863], ["La", "8j", 0.1298, 0.233, 0.4175], ["Co", "4i", 0.2718, 0, 0.3227]], "relaxed_in": "r²SCAN", "starting_structure": "a calculated one from the Alexandria database"}, "ground_state": {"method": "r²SCAN", "program": "our DFT code", "energy_above_hull_meV_per_atom": 67, "magnetic_order": "none"}, "run_times": {"this_property": ["Our DFT code, r²SCAN single point with Bader charges (11 atoms, 256 k-points): 21 s on 16 vCPUs (AMD EPYC)."]}}